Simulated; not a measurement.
{"formula": "Be2SnSiAs4", "space_group": "I-4", "property": "surface energy and band edges", "of": {"face": "(0 0 1)", "terminations": ["half a plane of BeSn, with 2 As at 1.45 Å beneath it as cut", "half a plane of BeSn, with 2 As at 1.45 Å beneath it as cut"]}, "method": {"name": "r²SCAN on a slab, with HSE06 for the band edges that are marked so", "program": "dft", "known_error": "In our tests on ten faces, ionisation energies were on average 0.4 eV off in HSE06 and 0.8 in r²SCAN, and up to 1.1 and 1.7 too low (MgO), and seven faces' affinities 0.3 and 0.4 eV off on average, and up to 0.9 and 1.2; the surface energy is untested."}, "notes": ["The band edges are the crystal's own, and leave out the face's states in the gap, which either side may hold.", "The cut leaves half of one plane on each side, and a face that ends in a whole plane can have very different values.", "The cut breaks 6.7 Be–As (2.26 Å) and 6.7 Sn–As (2.59 Å) bonds per nm², for the two new faces together.", "The slab's two sides end in the same planes, but their atoms may lie differently, so its energy and stress are their means, and any pair of numbers has one for each.", "The slab is bare and stoichiometric. A learned potential (PET-OMat) chose its cut and starting positions, from which r²SCAN relaxed it, with its middle held. A reconstruction may have been missed.", "The remaining notes are on the crystal's structure and ground state.", "With spin–orbit coupling a gap in r²SCAN is usually too narrow, so it needn't be nearer the real one than the gap without."], "caution": "Some of these results are doubtful; see the notes after them.", "structure": {"cell": {"a": 5.475, "c": 10.974}, "sites": [["Be", "2a", 0, 0, 0], ["Be", "2c", 0, 0.5, 0.25], ["Sn", "2b", 0, 0, 0.5], ["Si", "2d", 0, 0.5, 0.75], ["As", "8g", 0.2164, 0.23, 0.1322]], "relaxed_in": "r²SCAN", "starting_structure": "a calculated one from the Open Quantum Materials Database", "slab": {"atoms": 64, "thickness_A": 21.9, "surface_cell": {"a": 5.47, "b": 10.95, "gamma": 90.0}}}, "values": {"mean_surface_energy_J_per_m2": 1.04, "ionisation_energy_eV": [4.76, 4.69], "electron_affinity_eV": [3.8, 3.74], "ionisation_energy_hse06_eV": [4.9, 4.85], "electron_affinity_hse06_eV": [3.58, 3.53], "empty_surface_states_below_conduction_bottom_eV": 0.5, "mean_tensile_surface_stress_averaged_over_directions_N_per_m": 1.6, "outer_atoms_move_out_from_slab_middle_A": [{"Be": -1.92, "Sn": 0.04}, {"Be": -1.07, "Sn": 0.25}]}, "ground_state": {"method": "r²SCAN", "program": "dft", "energy_above_hull_meV_per_atom": 14, "magnetic_order": "none"}, "notes_on_the_results": {"notes": ["Relaxing forms new Be–As bonds of 2.47 Å in place of severed ones.", "It moves Be atoms by up to 2.0 Å, so the values are of a face that has rearranged, and may no longer end as it was cut.", "The values leave out spin–orbit coupling, which takes the crystal's gap from 0.95 to 0.85 eV, and can move both band edges.", "Another cut of this face, which the learned potential puts about as low or lower, wasn't calculated to the end or failed a check.", "The remaining notes are on the crystal's structure and ground state.", "At its size, the gap in r²SCAN is typically 20 to 40% too narrow, by our tests, and can be under half the real one."]}, "run_times": {"this_property": ["The learned potential PET-OMat, first guess at the structure, which DFT may not use (8 atoms): 15 s on 4 vCPUs (AMD EPYC).", "The learned potential PET-OMat, screening and relaxations of candidate slabs, 3 runs (at most 128 atoms): from 62 s (1 face) to 6.0 min (14 faces) on 16 vCPUs, summing to 8.0 min.", "r²SCAN single point, 21 runs: from 17 s (16 atoms, 126 k-points) to 7.0 min (80 atoms, 54 k-points, cell with vacuum) on 16 vCPUs (AMD EPYC), summing to 31 min.", "r²SCAN single point, 8 runs: from 8 s (8 atoms, 63 k-points) to 31 s (24 atoms, 12 k-points, cell with vacuum) on 4 vCPUs (AMD EPYC), summing to 2.7 min.", "r²SCAN relaxation in a fixed cell, 7 runs (cell with vacuum): from 22 s (24 atoms, 9 k-points, 6 steps) to 2.8 min (64 atoms, 15 k-points, 8 steps) on 16 vCPUs (AMD EPYC), summing to 8.1 min.", "r²SCAN single point with band energies, 2 runs (cell with vacuum): 95 s (40 atoms, 25 k-points, bands at 20 k-points) and 2.6 min (64 atoms, 18 k-points, bands at 22 k-points) on 16 vCPUs (AMD EPYC).", "r²SCAN single point with band energies, 2 runs (8 atoms, bands at 1 k-point): 7 s (4×4×4 k-mesh) and 8 s (5×5×5 k-mesh) on 4 vCPUs (AMD EPYC).", "HSE06 single point with band energies (8 atoms, 5×5×5 k-mesh, bands at 4 k-points): 44 s on 16 vCPUs (AMD EPYC).", "HSE06 single point, 3 runs (cell with vacuum): from 6.5 min (24 atoms, 9 k-points) to 27 min (48 atoms, 6 k-points) on 16 vCPUs (AMD EPYC), summing to 50 min.", "Together these used 27 vCPU-hours.", "These runs were for 5 cuts of its faces together."]}}